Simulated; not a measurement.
{"what": "the O 1s XPS line at a defect", "defect": "a vacancy of O", "place": "3.3 Å from the electrode's outer plane at interface 1, in the amorphous HfO₂", "stack": "amorphous HfO₂ between Ru(0001) electrodes", "series": ["XPS lines: A vacancy of O, in a stack of amorphous HfO₂ between Ru(0001) electrodes, by its depth"], "model": "The clean cell has 204 atoms and an area of 95 Å², with sides of 9.8 and 9.8 Å. It repeats the electrode and the oxide with no vacuum, so it's a shorted capacitor with two interfaces, whose outer planes of metal are 19.0 Å apart. The electrode is 5 atomic planes of hcp Ru(0001). It has r²SCAN's lattice. The oxide has its exact formula, with no further oxygen for the electrode. So thin a glass lies partly in layers along the electrodes. The learned potential PET-MAD melted the oxide and cooled it over 19 ps to its bulk's density, with springs that kept the electrode whole and the layers from mixing. r²SCAN took the lowest of 2 such stacks, tried 14 local disturbances on it (none of the last round lowered it by over 0.06 eV), and relaxed its atoms and period. It is one model, and a real interface has many structures. A barrier comes from a straight line through the oxide's inner potentials, extended towards the metal, though in a glass they can bend. ", "method": "XPS binding energies by ΔSCF in VASP 6.6.1, with plane waves to 420 eV and PAW potentials, in the meta-GGA r²SCAN, the meta-GGA LAK and the GGA PBEsol, each self-consistent. A binding energy is the total energy with one core electron taken from one atom, less the ground state's, with the atoms held. The valence electrons relax about the hole. The hole is spherical and has no spin, and the other core electrons are frozen, so there are no multiplets, spin–orbit splittings, satellites or widths. The structures were relaxed beforehand in our DFT code's r²SCAN. The runs have the one k-point (¼, ¼, 0), 0.2 eV of Gaussian smearing and no spin. The electron goes to the Fermi level, so the cell stays neutral. The hole's periodic images are removed by this study's own model of a Gaussian charge between grounded plates, with the oxide's calculated optical permittivity. The metal's electrons screen the hole, partly on its own atom, whose gain is counted in the bands within about 1 eV of the Fermi level. Holes are made only in the metal and within about 5.5 Å of it, since in so small a cell a further one and its images can pull the oxide's conduction band down to the Fermi level. The defect has the lowest form that a search found near its site, from starts that were built by rule or proposed by learned potentials. It's named as it was built, and its bonds show what it became. Only a few of the added and near atoms have a hole. Most near ones were picked for a bond to an added atom or for the largest change of their potential in our DFT code, so they aren't typical. The Fermi level sets its charge. Its own images are removed by that model too, with the static permittivity and a charge that is fitted to the far atoms' levels. The PAW files are Hf_sv_GW, O and Ru_sv. Where mixing didn't settle, a run went on by direct minimisation, and any error from FEXCP is that first try's.", "known_errors": "Against measurements, this study's HSE06 values (r²SCAN's at metals) were off on average by 0.32 eV (28.4%) in 55 shifts of atoms at interfaces or defects (with the right sign in 50 of the 51 of 0.3 eV or more), 0.33 eV (12.1%) in 16 shifts between layers (with the right sign in 16 of the 16 of 0.3 eV or more) and 0.42 eV (42% of a typical shift of 1 eV) in 38 lines counted from another element's or from a metal's Fermi level. Our marks are 25% with nine right signs in ten for each of the first two groups, and 0.5 eV for the third. By those, the first misses. Without GeO₂'s values, whose miss led us to change Ge's PAW file, the first group was 0.29 eV (26.6%) off, and the first misses. 49 more measured values have no calculated one. A measured peak's assignment to a bonding is itself often inferred, and some were measured on another shell, as Ga's and Ge's 3d. Of the shifts in the first two groups, O's 12 were 0.50 eV (32.1%) off. As a test of the frozen core, HSE06's shifts between gas molecules were set against all-electron ΔSCF in PySCF: O 1s was, on average over 15 shifts, 0.02 eV (1%) off. The oxide's binding energies include this model's interface dipole, and are probably too high: against 18 measurements, such stacks' barriers for electrons in our DFT code's HSE06 were 0.8 eV off on average (25%) with oxidised interfaces and 1.3 eV (42%) with stoichiometric ones, mostly too low. In r²SCAN, in two stacks on Ru, a 4 × 4 mesh of k-points lowered the metal's line by 0.12 to 0.13 eV, which can be most of a metal atom's shift, and six of the oxide's by up to 0.06 eV (6% of a shift of 1 eV). In four stacks, twice the area moved eight of the oxide's lines by −0.07 to +0.12 eV. It raised most those whose hole draws part of an electron into the oxide, as happens where the barrier is low. ", "conventions": "A shift is positive where the binding energy is higher, and counts from a layer's mean line in the clean stack: O 1s from that of the amorphous HfO₂. A mean line is that of the layer's regular inner atoms, with their mean initial state and the mean screening of up to three of them. In the oxide they are those 3 to 5.5 Å from the metal, which screens them more than it would a thick film, and so unevenly that this zero is uncertain by a few tenths of an eV. A shift's initial-state part is that of the core's Kohn–Sham level in the ground state, and its final-state part is the rest, which comes from how the hole is screened. Each binding energy is calculated as a difference from the same line in a gas, and put on an absolute scale by the measured O 1s at 539.9 eV in H₂O (as given in Huang, J. Chem. Theory Comput., 20, 7990, 2024). A shift uses no measured value. Bader charges are our DFT code's, in r²SCAN, without the hole. Atoms keep their numbers in the clean stack. A depth counts from the plane that divides two layers, which an interface's own atoms can lie on either side of. Added atoms follow the last. A change is an atom's binding energy with the defect, less its own in the clean stack. Places in Å count from the defect's centre, with z across the layers.", "mean_lines_of_the_clean_stack": [{"line": "O 1s", "layer": "amorphous HfO₂", "inner_atoms": 30, "of_which_a_hole_counts_in_the_mean": 3, "shift_eV": "the zero", "O 1s binding energy from the Fermi level, eV": {"r²SCAN": 530.32, "LAK": 530.26, "PBEsol": 530.46}, "standard_deviation_of_their_initial_state_shifts_in_PBEsol_eV": 0.26, "part of the line that is screening by the other layers, in the continuum model, eV": -0.29}], "the_same_atoms_in_the_clean_stack": [{"atom": "O191", "place": "4.7 Å into the amorphous HfO₂ from the electrode's outer plane at interface 1", "bonds_angstrom": {"Hf186": 2.097, "Hf202": 2.11, "Hf103": 2.214, "Hf150": 2.451}, "bader_charge": -1.38, "O 1s shift, eV": {"r²SCAN": 0.45, "LAK": 0.46, "PBEsol": 0.43}, "parts_of_PBEsol's_shift_eV": {"initial_state": 0.47, "final_state": -0.04}, "O 1s binding energy from the Fermi level, eV": {"r²SCAN": 530.77, "LAK": 530.73, "PBEsol": 530.89}, "its_gain_of_electrons_with_the_hole_in_r²SCAN": 0.0}], "with_the_defect": [{"place": "3.3 Å into the amorphous HfO₂ from the electrode's outer plane at interface 1", "atoms_with_a_hole": [{"atom": "O191", "which": "2.2 Å from the defect's centre", "place": "4.6 Å into the amorphous HfO₂ from the electrode's outer plane at interface 1", "bonds_angstrom": {"Hf103": 2.183, "Hf202": 2.261, "Hf150": 2.278, "Hf186": 2.329}, "bader_charge": -1.43, "O 1s shift, eV": {"r²SCAN": 0.79, "LAK": 0.82, "PBEsol": 0.71}, "parts_of_PBEsol's_shift_eV": {"initial_state": 0.96, "final_state": -0.25}, "O 1s binding energy from the Fermi level, eV": {"r²SCAN": 531.12, "LAK": 531.08, "PBEsol": 531.17}, "its_gain_of_electrons_with_the_hole_in_r²SCAN": 0.0, "change_eV": {"r²SCAN": 0.34, "LAK": 0.36, "PBEsol": 0.28}, "parts_of_PBEsol's_change_eV": {"initial_state": 0.49, "final_state": -0.21}}], "near_atoms_angstrom": {"O191": [-0.65, -1.71, 1.3], "Hf150": [-0.25, 0.32, 2.27], "O152": [1.63, 0.93, 1.43], "Hf103": [-0.98, -2.02, -0.84], "Hf108": [2.25, 1.07, -0.67], "O141": [2.92, -0.8, 0.09], "O122": [-2.93, 0.74, -0.64], "O158": [-0.46, 2.32, 2.19], "O114": [-1.02, 2.74, -1.5], "O155": [1.54, 2.94, -0.12], "O111": [-2.88, -1.84, 0.0], "O86": [0.7, -3.23, -0.94], "O97": [1.24, -0.99, 3.08], "Ru66": [-0.99, -0.93, -3.26], "Ru62": [1.57, -0.29, -3.15], "O88": [-2.36, -0.24, 2.72], "Ru65": [-0.25, 1.67, -3.23]}, "PBEsol's initial-state changes of the near atoms' lines, with no hole, eV": {"O191 1s": 0.49, "Hf150 4f": 0.13, "O152 1s": 0.16, "Hf103 4f": 0.06, "Hf108 4f": 0.01, "O141 1s": 0.18, "O122 1s": -0.16, "O158 1s": 0.14, "O114 1s": -0.03, "O155 1s": 0.18, "O111 1s": 0.18, "O86 1s": 0.13, "O97 1s": 0.11, "Ru66 3d": 0.03, "Ru62 3d": 0.02, "O88 1s": 0.22, "Ru65 3d": 0.02}}], "median minutes for one hole on 32 CPUs, with each functional starting from the last one's orbitals": {"PBEsol": 15.0, "r²SCAN": 10.7, "LAK": 16.7}, "run_times": ["single points of the ground state in VASP, in PBEsol, then r²SCAN, then LAK, 2 runs (203 to 204 atoms): 3,371 to 4,974 s each on 32 vCPUs (AMD EPYC).", "single points with a core hole in VASP, in PBEsol, then r²SCAN, then LAK, 5 runs (203 to 204 atoms): 2,209 to 3,129 s each on 32 vCPUs (AMD EPYC, Intel Xeon)."]}